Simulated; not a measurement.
{"formula": "Ga2O3", "crystal": "α-Ga2O3", "space_group": "R-3c", "property": "how much a point defect lowers the lattice thermal conductivity", "of": {"defect": "W on Ga's site", "site": "12c (0, 0, 0.1448)", "charge": 3, "unpaired_electrons": 0, "guest's_distance_from_that_site_in_r²SCAN_Å": 0.07, "masses_amu": {"W": 183.8, "Ga": 69.7}, "1e20_per_cm3_as_percent_of_the_atoms": 0.097}, "series": ["Defects on Ga's site in α-Ga2O3, at a charge of +3, as scatterers of heat", "W on Ga's site in α-Ga2O3, at each charge, as a scatterer of heat", "W on Ga's site in different crystals, at a charge of +3, as a scatterer of heat"], "method": {"programs": "VASP 6.6.1 for the forces, phono3py 4.13 for three-phonon scattering and the Boltzmann equation, FourPhonon 1.3 for four-phonon scattering, and our own scripts for the sum over the three lowest branches, isotope scattering (by Tamura's formula), relaxations, force constants and T-matrix", "steps": ["The defect's spin and starting structure were taken from a separate search of ours in VASP, among several structures. By that search's energies in r²SCAN, set against HSE06's band edges, this is its stable charge for Fermi levels from 0 to 2.86 eV above the valence-band top, in a gap of 4.64 eV.", "It was relaxed in r²SCAN in supercells of 80 and 160 sites, and from r²SCAN's structure in HSE06 and in PBEsol in 80, each at that method's own lattice constants, in a uniform background charge. Its distances and stretching constants are given for the large supercell in r²SCAN, and for the small one in the other two.", "In each of those, force constants were calculated for the guest and its first neighbours, and for any far-moved or spin-bearing atoms and their neighbours, by moves of ±0.02 Å, with symmetry used for equivalent atoms. In r²SCAN's small supercell that was done for the nearest 11 atoms, out to about the second neighbours, and every method takes the outer ones' part from there. HSE06 and PBEsol take the change from the small supercell to the large one from r²SCAN. Further out, to about 8 Å, the change in the force constants comes from the defect's strain and the pure crystal's third-order constants.", "Each phonon's rate of scattering is the T-matrix's, which holds to all orders for one defect in an endless crystal (after Mingo and others, 2010). It's averaged over the defect's orientations, multiplied by the concentration, and added to the phonon's other rates. A rate that is given for a frequency is a weighted mean over the phonons within about 12% of it, each scaled to it as the fourth power (or within about 20% and as the square, for the pure crystal's). So near a sharp resonance it can be far from the rate at that very frequency. Mass and bonds interfere, so their separate parts don't add up to the whole. A resonance here is a frequency at which one scattering channel's phase shift rises through an odd multiple of π/2, where that channel scatters as strongly as it can. It may be sharp or very broad, and is counted only if the shift goes on by at least 0.1π before it falls back. The shifts are found with the crystal's spectrum smoothed over about 0.2% of its highest frequency, so a resonance that needs a sharper feature of that spectrum, such as a flat band's edge, isn't counted. In 200 tests on coarser grids of frequencies and wavevectors, 96% gave the same result within 3%. In the others the lowest resonance moved by up to 60%, or was found on only one grid.", "The pure crystal was relaxed in each method, at 0 K and with no thermal expansion. HSE06's was relaxed in r²SCAN with the hybrid's change in the forces and stress added, as found in a supercell of 80 atoms.", "Its harmonic force constants come from moving each atom by ±0.02 Å, in r²SCAN in a supercell of 160 atoms. HSE06's and PBEsol's are those, plus the method's own difference from r²SCAN in 80 atoms. Each supercell has one k-point, away from Γ, and a cutoff of 420 eV. The dipoles' long-range part has VASP's Born charges in PBEsol, and the electronic permittivity in r²SCAN from our DFT code. It's multiplied by 1.05 in HSE06 and 0.90 in PBEsol, as fitted to their distant force constants.", "Its third- and fourth-order constants were fitted to the forces in small, randomly shaken supercells, in r²SCAN and in PBEsol. HSE06 has no fit of its own. It takes r²SCAN's, with the third order multiplied by 0.96, the ratio of the two methods' cubic forces in one shaken supercell.", "The conductivity is the lattice's alone, with three-phonon, four-phonon and natural isotope scattering, and is a mean over directions unless one is named. Relaxation times were summed over a mesh of 2,535 wavevectors, except in the three lowest branches, which our own script summed over 6,000 distinct ones that crowd towards Γ. There the three- and four-phonon rates are interpolated, with the three-phonon ones near Γ calculated on meshes two and four times as fine. For longer waves than were calculated, both are taken to fall as the square of the frequency. What the full solution of the Boltzmann equation adds to the relaxation times' result was taken from a mesh of 441 wavevectors, and the tunnelling between branches was added."], "known_error": "This method missed our pass mark against measurements at 300 K. For 11 impurities that give few free carriers, r²SCAN's added thermal resistivity is typically off by a factor of 1.6, either way, where the mark was 1.5. The worst three are off by 2.5 to 3, and the conductivity itself typically by 22%. Of 21 pairs of their samples that differ clearly, 15 are in the right order. A twelfth impurity gave no result. No oxide is in that check. It's much worse for dopants that give free carriers. For five in Si, 3C-SiC and GaN, the measured added resistivity is typically four times r²SCAN's, and can be far more, probably because the carriers' own scattering is left out. So these values aren't those of a crystal with that many free carriers. The change in the force constants is cut off beyond the nearest atoms, in every method alike. Against r²SCAN's own forces for a frozen sound wave, on ten dopants, that put the bonds' part of the scattering off by about 10% in the middle of the acoustic band, and by a typical factor of 1.5 (2.7 at worst) at the lowest frequencies tested, either way. Against published calculations of 12 defects, r²SCAN's added resistivity is within 40% for nine. For three shallow dopants it's about two to four times smaller than theirs, which we haven't explained."}, "results": {"r²SCAN": {"mean_conductivity_at_300_K_without_free_carriers_W_per_m_K": {"pure": 16.2, "1e17 per cm³": 16.2, "1e18 per cm³": 16.1, "1e19 per cm³": 15.5, "1e20 per cm³": 12.3, "1e21 per cm³": 6.54}, "defects_per_cm3_that_lower_it_by": {"a tenth": 2.8e+19, "half": 5.2e+20}, "with_1e20_defects_per_cm3": {"fall_at_300_K_percent": 24, "added_thermal_resistivity_at_300_K_m_K_per_kW": 20, "conductivity_at_300_K_with_part_of_the_scattering_W_per_m_K": {"the change of mass alone": 14.0, "the change of the bonds alone": 13.6}, "other_conductivities_W_per_m_K": {"across c, at 300 K": {"pure": 16.4, "with_defects": 12.5}, "along c, at 300 K": {"pure": 15.7, "with_defects": 11.8}, "at 200 K": {"pure": 28.0, "with_defects": 18.3}, "at 400 K": {"pure": 11.6, "with_defects": 9.44}, "at 600 K": {"pure": 7.45, "with_defects": 6.56}, "with boundaries that limit free paths to 20 nm, at 300 K": {"pure": 5.98, "with_defects": 4.96}, "with boundaries that limit free paths to 100 nm, at 300 K": {"pure": 9.24, "with_defects": 7.02}, "with boundaries that limit free paths to 1000 nm, at 300 K": {"pure": 13.1, "with_defects": 9.58}}, "below_which_half_of_the_heat_is_carried_by_relaxation_times_at_300_K": {"frequency_THz": {"pure": 2.6}, "free_path_nm": {"pure": 65}}, "mean_scattering_rates_of_phonons_at_300_K_per_ns": {"1.5 THz": {"by_the_defects": 6.0, "by_their_mass_alone": 0.92, "by_their_bonds_alone": 3.9, "in_the_pure_crystal": 40}, "2 THz": {"by_the_defects": 35, "by_their_mass_alone": 4.5, "by_their_bonds_alone": 16, "in_the_pure_crystal": 70}, "3 THz": {"by_the_defects": 220, "by_their_mass_alone": 97, "by_their_bonds_alone": 130, "in_the_pure_crystal": 180}, "4 THz": {"by_the_defects": 130, "by_their_mass_alone": 65, "by_their_bonds_alone": 120, "in_the_pure_crystal": 370}, "6 THz": {"by_the_defects": 150, "by_their_mass_alone": 43, "by_their_bonds_alone": 120, "in_the_pure_crystal": 420}, "8 THz": {"by_the_defects": 150, "by_their_mass_alone": 41, "by_their_bonds_alone": 150, "in_the_pure_crystal": 850}}}, "lowest_resonance": {"frequency_THz": 2.8}, "the_guest's_neighbours": [{"to": "3 O", "distance_Å": 1.84, "stretching_constant_eV_per_Å2": 21.4}, {"to": "3 O", "distance_Å": 2.02, "stretching_constant_eV_per_Å2": 6.2}], "Ga's_neighbours_in_the_pure_crystal": [{"to": "3 O", "distance_Å": 1.93, "stretching_constant_eV_per_Å2": 6.8}, {"to": "3 O", "distance_Å": 2.07, "stretching_constant_eV_per_Å2": 1.5}], "principal_stiffnesses_against_moving_that_atom_alone_eV_per_Å2": {"W": [38.5, 45.3, 45.3], "Ga in the pure crystal": [15.2, 19.5, 19.5]}}, "HSE06": {"mean_conductivity_at_300_K_without_free_carriers_W_per_m_K": {"pure": 14.6, "1e17 per cm³": 14.6, "1e18 per cm³": 14.5, "1e19 per cm³": 14.0, "1e20 per cm³": 11.3, "1e21 per cm³": 6.16}, "defects_per_cm3_that_lower_it_by": {"a tenth": 3.2e+19, "half": 5.9e+20}, "with_1e20_defects_per_cm3": {"fall_at_300_K_percent": 23, "added_thermal_resistivity_at_300_K_m_K_per_kW": 20, "conductivity_at_300_K_with_part_of_the_scattering_W_per_m_K": {"the change of mass alone": 12.7, "the change of the bonds alone": 12.4}, "other_conductivities_W_per_m_K": {"across c, at 300 K": {"pure": 14.7, "with_defects": 11.4}, "along c, at 300 K": {"pure": 14.4, "with_defects": 11.1}, "at 200 K": {"pure": 24.8, "with_defects": 16.7}, "at 400 K": {"pure": 10.4, "with_defects": 8.69}, "at 600 K": {"pure": 6.83, "with_defects": 6.08}, "with boundaries that limit free paths to 20 nm, at 300 K": {"pure": 5.68, "with_defects": 4.79}, "with boundaries that limit free paths to 100 nm, at 300 K": {"pure": 8.57, "with_defects": 6.66}, "with boundaries that limit free paths to 1000 nm, at 300 K": {"pure": 11.9, "with_defects": 8.95}}, "below_which_half_of_the_heat_is_carried_by_relaxation_times_at_300_K": {"frequency_THz": {"pure": 2.6}, "free_path_nm": {"pure": 58}}, "mean_scattering_rates_of_phonons_at_300_K_per_ns": {"1.5 THz": {"by_the_defects": 6.8, "by_their_mass_alone": 0.98, "by_their_bonds_alone": 4.5, "in_the_pure_crystal": 47}, "2 THz": {"by_the_defects": 40, "by_their_mass_alone": 4.9, "by_their_bonds_alone": 19, "in_the_pure_crystal": 82}, "3 THz": {"by_the_defects": 200, "by_their_mass_alone": 110, "by_their_bonds_alone": 140, "in_the_pure_crystal": 220}, "4 THz": {"by_the_defects": 130, "by_their_mass_alone": 61, "by_their_bonds_alone": 120, "in_the_pure_crystal": 420}, "6 THz": {"by_the_defects": 150, "by_their_mass_alone": 43, "by_their_bonds_alone": 120, "in_the_pure_crystal": 470}, "8 THz": {"by_the_defects": 160, "by_their_mass_alone": 39, "by_their_bonds_alone": 150, "in_the_pure_crystal": 980}}}, "lowest_resonance": {"frequency_THz": 2.7}, "the_guest's_neighbours": [{"to": "3 O", "distance_Å": 1.83, "stretching_constant_eV_per_Å2": 22.9}, {"to": "3 O", "distance_Å": 2.02, "stretching_constant_eV_per_Å2": 5.5}], "Ga's_neighbours_in_the_pure_crystal": [{"to": "3 O", "distance_Å": 1.92, "stretching_constant_eV_per_Å2": 6.3}, {"to": "3 O", "distance_Å": 2.08, "stretching_constant_eV_per_Å2": 1.1}], "principal_stiffnesses_against_moving_that_atom_alone_eV_per_Å2": {"W": [40.5, 47.5, 47.5], "Ga in the pure crystal": [14.7, 19.1, 19.1]}}, "PBEsol": {"mean_conductivity_at_300_K_without_free_carriers_W_per_m_K": {"pure": 15.1, "1e17 per cm³": 15.1, "1e18 per cm³": 15.0, "1e19 per cm³": 14.5, "1e20 per cm³": 11.4, "1e21 per cm³": 6.1}, "defects_per_cm3_that_lower_it_by": {"a tenth": 2.8e+19, "half": 5.1e+20}, "with_1e20_defects_per_cm3": {"fall_at_300_K_percent": 24, "added_thermal_resistivity_at_300_K_m_K_per_kW": 21, "conductivity_at_300_K_with_part_of_the_scattering_W_per_m_K": {"the change of mass alone": 13.1, "the change of the bonds alone": 12.5}, "other_conductivities_W_per_m_K": {"across c, at 300 K": {"pure": 15.4, "with_defects": 11.7}, "along c, at 300 K": {"pure": 14.4, "with_defects": 10.8}, "at 200 K": {"pure": 26.0, "with_defects": 17.0}, "at 400 K": {"pure": 10.8, "with_defects": 8.78}, "at 600 K": {"pure": 6.99, "with_defects": 6.14}, "with boundaries that limit free paths to 20 nm, at 300 K": {"pure": 5.72, "with_defects": 4.74}, "with boundaries that limit free paths to 100 nm, at 300 K": {"pure": 8.75, "with_defects": 6.64}, "with boundaries that limit free paths to 1000 nm, at 300 K": {"pure": 12.3, "with_defects": 8.99}}, "below_which_half_of_the_heat_is_carried_by_relaxation_times_at_300_K": {"frequency_THz": {"pure": 2.5}, "free_path_nm": {"pure": 62}}, "mean_scattering_rates_of_phonons_at_300_K_per_ns": {"1.5 THz": {"by_the_defects": 7.8, "by_their_mass_alone": 1.1, "by_their_bonds_alone": 5.0, "in_the_pure_crystal": 43}, "2 THz": {"by_the_defects": 51, "by_their_mass_alone": 5.8, "by_their_bonds_alone": 21, "in_the_pure_crystal": 75}, "3 THz": {"by_the_defects": 170, "by_their_mass_alone": 110, "by_their_bonds_alone": 170, "in_the_pure_crystal": 200}, "4 THz": {"by_the_defects": 120, "by_their_mass_alone": 51, "by_their_bonds_alone": 120, "in_the_pure_crystal": 380}, "6 THz": {"by_the_defects": 150, "by_their_mass_alone": 43, "by_their_bonds_alone": 130, "in_the_pure_crystal": 420}, "8 THz": {"by_the_defects": 150, "by_their_mass_alone": 35, "by_their_bonds_alone": 140, "in_the_pure_crystal": 940}}}, "lowest_resonance": {"frequency_THz": 2.6}, "the_guest's_neighbours": [{"to": "3 O", "distance_Å": 1.85, "stretching_constant_eV_per_Å2": 20.6}, {"to": "3 O", "distance_Å": 2.02, "stretching_constant_eV_per_Å2": 6.1}], "Ga's_neighbours_in_the_pure_crystal": [{"to": "3 O", "distance_Å": 1.93, "stretching_constant_eV_per_Å2": 6.1}, {"to": "3 O", "distance_Å": 2.08, "stretching_constant_eV_per_Å2": 1.3}], "principal_stiffnesses_against_moving_that_atom_alone_eV_per_Å2": {"W": [37.0, 43.4, 43.4], "Ga in the pure crystal": [13.8, 18.0, 18.0]}}}, "agreement": "At 300 K, 1e20 of these defects per cm³ lower the mean conductivity by 24% in r²SCAN, 23% in HSE06 and 24% in PBEsol. So the methods agree closely on the added resistivity, whose largest value is 1.08 times the smallest. Beside that of the Ga that it replaces, the guest's mean stiffness is 139% higher in r²SCAN, 156% higher in HSE06 and 149% higher in PBEsol. In every method the changes of mass and of the bonds scatter about equally. The lowest resonance is at 2.8 THz in r²SCAN, 2.7 THz in HSE06 and 2.6 THz in PBEsol.", "structure": {"host": {"cell_in_Å": {"r²SCAN": {"a": 4.996, "c": 13.465}, "HSE06": {"a": 4.986, "c": 13.454}, "PBEsol": {"a": 5.004, "c": 13.452}}, "sites_in_r²SCAN": [["Ga", "12c", 0.0, 0.0, 0.1448], ["O", "18e", 0.3033, 0.0, 0.25]], "starting_structure": "a measured one from the Crystallography Open Database"}, "the_guest's_place_in_r²SCAN_as_fractions_of_the_cell": [0.0, 0.0, 0.15], "nearby_atoms_in_r²SCAN_in_Å_from_the_guest_with_x_along_a_and_y_in_the_plane_of_a_and_b": [["W", 0.0, 0.0, 0.0], ["O", 0.83, 1.39, -0.87], ["O", -1.62, 0.02, -0.87], ["O", 0.79, -1.41, -0.87], ["O", 1.51, 0.04, 1.34], ["O", -0.79, 1.28, 1.34], ["O", -0.72, -1.33, 1.34], ["Ga", 0.0, 0.0, 2.98], ["Ga", -2.6, 1.53, 0.55], ["Ga", -0.02, -3.01, 0.55], ["Ga", 2.62, 1.49, 0.55]]}, "notes": {"on all the methods": ["These values are for this defect alone, spread at random, with no clusters or precipitates. The higher concentrations may be far more than the crystal can dissolve.", "A charged defect comes with free carriers or with other defects that balance its charge, and their own scattering is left out, as is any heat that carriers conduct. For a shallow dopant, the free carriers can scatter more than the dopant does.", "The charge's pull on the ions is included only within the supercell. In 16 tests in r²SCAN, carrying it on to 11 Å by Coulomb's law typically raised the added resistivity by about 10% (from −4 to +21%), so it's probably a little low here, unless other charges screen that pull. The rates at the lowest frequencies typically rose by half, and at most nearly threefold, while some others fell. In 56 more tests it moved the lowest resonance by over 10% in about a tenth, and at most by a factor of two.", "Spin–orbit coupling is left out.", "In r²SCAN, the added resistivity at 1e20 per cm³ changes by 1.3% without the finest mesh of wavevectors, by relaxation times, and by 10% if the second neighbours' own force constants come from the strain alone.", "One of the pure crystal's shear moduli can be found from its long waves in two ways, which elasticity requires to agree. As speeds of sound, they differ by 13% in r²SCAN, probably from errors in the supercell's most distant force constants. ", "The pure crystal's own force constants and scattering rates were calculated once beforehand, in 842 core-hours, which the runs below leave out.", "VASP prints its BRMIX warning once in a charged cell's first, rough run, since that starts from neutral atoms' density. That one is harmless."]}, "run_times": ["r²SCAN relaxation in VASP (80 atoms): 922 s on 16 vCPUs (AMD EPYC).", "r²SCAN force constants in VASP, 2 runs (80 atoms): 618 to 3,181 s each on 16 vCPUs (AMD EPYC, Intel Xeon).", "the change in the force constants, and the supercell's stability, 4 runs: 1 to 2 s each on 4 vCPUs (AMD EPYC).", "r²SCAN relaxation in VASP, 2 runs (160 atoms): 608 to 1,894 s each on 32 vCPUs (AMD EPYC, Intel Xeon).", "r²SCAN force constants in VASP, 3 runs (160 atoms): 2,709 to 5,144 s each on 32 vCPUs (AMD EPYC).", "the T-matrix, and the Boltzmann equation in phono3py, 3 runs: 204 to 260 s each on 16 vCPUs (AMD EPYC, Intel Xeon).", "the scattering's phase shifts, for any resonances, 3 runs: 60 to 71 s each on 16 vCPUs (AMD EPYC).", "HSE06 relaxation in VASP (80 atoms): 1,086 s on 32 vCPUs (Intel Xeon).", "HSE06 force constants in VASP, 3 runs (80 atoms): 2,267 to 2,668 s each on 32 vCPUs (AMD EPYC).", "PBEsol relaxation in VASP (80 atoms): 1,001 s on 16 vCPUs (AMD EPYC).", "PBEsol force constants in VASP (80 atoms): 2,267 s on 16 vCPUs (AMD EPYC)."]}